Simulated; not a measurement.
{"property": "binding energies and charge levels of a defect pair", "host": "α-Al₂O₃", "formula": "Al2O3", "space_group": "R-3c", "defect": "Cl on a site of O next to Y on a site of Al", "symbol": "Cl_O–Y_Al", "method": "The defects' values and the gaps are calculated by DFT, and not measured. The main ones are the hybrid HSE06's, with PBE0's and r²SCAN's beside them where those were obtained. The program is the DFT code, a plane-wave PAW code, at 420 eV, with one mean-value k-point in each supercell. In every functional the cell is held at r²SCAN's lattice, and the host's sites and the distances between them are r²SCAN's. At each charge r²SCAN relaxed many starts in the small cell (sites, bonds made or broken, spins and random moves), and the best of those in the main cell. HSE06 then relaxed the best few at the charges that might be stable, with further starts where a carrier might settle on one atom. PBE0, whose gap is wider, relaxed HSE06's lowest states again. Charged cells have Kumagai and Oba's correction (Phys. Rev. B 89, 195205), by our own code, with the static permittivity. Band edges are the perfect crystal's in the same functional, a hybrid's from a coarse mesh plus r²SCAN's change to a fine one, and they aren't shifted to the measured gap. As a check of the size, r²SCAN's lowest structures were relaxed again in the large cell. There is no spin–orbit coupling, dispersion term or vibrational energy. Each run's spin is collinear and fixed. Open shells with no net spin were tried only on dangling bonds in a covalent crystal, or where some moments had turned over by themselves. Holes on separate anions were mostly tried only with parallel spins, so their net spin is undecided.", "known_error": "Against 60 measured levels of pairs, most of them in Si and none a deep one in an oxide, this method's HSE06 missed by 0.09 eV on average and by at most 0.42, so close levels or spins may be in the wrong order, and 14 of the 60 came out metastable or at or beyond a band's edge. Against 18 measured binding energies HSE06 missed by 0.21 eV on average and by at most 0.74, nearly always binding too strongly. Other functionals' values weren't checked against measurements. Levels in wide-gap oxides and nitrides are probably less sure, since they move with the share of exact exchange. The large cell moved about 95% of r²SCAN's levels and bindings by 0.09 eV or less, though it tends to move a layered host's further. Searching 61 defects again, with three times the random moves, found a lower state in HSE06 for 5 of them, by 0.2 to 0.5 eV, and at 7 of 183 stable charges.", "definitions": "The two parts are nearest neighbours of their kinds of site, and an interstitial lies beside its partner or on an atom beside it. A binding energy is the separate parts' energy less the pair's, so it's positive where they attract. At a fixed charge the parts share it in the cheapest way that their counted states allow, which may leave a hole (h⁺) or an electron (e⁻) to the crystal. At a given Fermi level each has its own stable charge, and electrons come and go at that level. A neutral defect is the lowest of its neutral state and its charged ones with their carriers given to the crystal, at the band's edge or self-trapped. Each charge has the lowest sites, shape and spin that were found for it, so a level may join states on unlike sites. Levels are thermodynamic. Stable charges, structures and unlabelled values are HSE06's. A level at or just beyond an edge is of a localised state, and may lie inside the real gap, above all where HSE06's is too narrow. Another functional's values are for the same charges, from its own valence band, and may lie outside its own gap. They're left out where no such state was obtained in it, or its lowest isn't counted. A state isn't counted if a carrier has over 30% of its weight spread on the far half of the atoms, so shallow, hydrogen-like levels are missing, and such a donor or acceptor shows as charged across the gap. Nor is one in which the host breaks down at an extreme charge, by joining its anions with more holes than the parts bring or by further atoms leaving their sites, though most that have a milder charge's shape do count, as do most pairs with v_O at +2. Such states weren't searched in full. A state's energy is its cell's less the perfect cell's, with its electrons exchanged at the valence band's top and no reservoir for its atoms. Its nearest atoms are in Å from its middle. An atom's moment is the spin in its share of the cell, which can be a neighbour's dangling bond's. A small v is a vacancy.", "notes_with_values_in_HSE06_unless_they_name_another_method": ["Some of these results are doubtful; see the notes after them."], "band_gap_eV": {"HSE06": 8.11, "PBE0": 8.86, "r2SCAN": 7.14}, "binding_energies": {"at_fixed_charge": [{"reaction": "Cl_O(+1) + Y_Al(+1) → Cl_O–Y_Al(+2)", "binding_eV": {"HSE06": 0.33, "PBE0": 0.33, "r2SCAN": 0.26, "r2SCAN_in_the_large_cell": 0.28}}, {"reaction": "Cl_O(+1) + Y_Al(0) → Cl_O–Y_Al(+1)", "binding_eV": {"HSE06": 0.46, "PBE0": 0.46, "r2SCAN": 0.5, "r2SCAN_in_the_large_cell": 0.52}}, {"reaction": "Cl_O(-1) + Y_Al(0) → Cl_O–Y_Al(-1)", "binding_eV": {"HSE06": 0.23, "PBE0": 0.24, "r2SCAN": 0.31, "r2SCAN_in_the_large_cell": 0.34}}], "by_fermi_level_in_HSE06": [{"fermi_level": "the valence band's top", "reaction": "Cl_O(+1) + Y_Al(+1) → Cl_O–Y_Al(+2)", "binding_eV": {"HSE06": 0.33}}, {"fermi_level": "mid-gap", "reaction": "Cl_O(+1) + Y_Al(0) → Cl_O–Y_Al(+1)", "binding_eV": {"HSE06": 0.46}}, {"fermi_level": "the conduction band's bottom", "reaction": "Cl_O(-1) + Y_Al(0) → Cl_O–Y_Al(-1)", "binding_eV": {"HSE06": 0.23}}], "between_neutral_defects_in_HSE06": {"binding_eV": {"HSE06": 0.58}, "with_their_carriers_in_the_crystal": ["Cl_O(+1)"]}, "further_apart_in_r2SCAN": {"charge": 1, "about": "Some pairings beyond nearest neighbours, on the nearest pair's kinds of site, each relaxed once at its spin, with no search. A negative energy means that it's bound more strongly.", "pairings": [{"sites_apart_Å": 3.22, "energy_above_the_nearest_pair_eV": {"r2SCAN": 0.23}}, {"sites_apart_Å": 3.43, "energy_above_the_nearest_pair_eV": {"r2SCAN": 0.18}}, {"sites_apart_Å": 3.56, "energy_above_the_nearest_pair_eV": {"r2SCAN": 0.46}}, {"sites_apart_Å": 3.86, "energy_above_the_nearest_pair_eV": {"r2SCAN": 0.33}}, {"sites_apart_Å": 4.16, "energy_above_the_nearest_pair_eV": {"r2SCAN": 0.5}}, {"sites_apart_Å": 4.33, "energy_above_the_nearest_pair_eV": {"r2SCAN": 0.59}}]}}, "stable_charges_in_HSE06": [2, 1, -1], "charge_transition_levels": [{"transition": "(+2/+1)", "above_valence_band_eV": {"HSE06": 0.28, "PBE0": 0.66, "r2SCAN": -0.31, "r2SCAN_in_the_large_cell": -0.31}, "below_conduction_band_in_HSE06_eV": 7.83}, {"transition": "(+1/-1)", "above_valence_band_eV": {"HSE06": 7.9, "PBE0": 8.28, "r2SCAN": 7.18, "r2SCAN_in_the_large_cell": 7.16}, "below_conduction_band_in_HSE06_eV": 0.21}], "levels_of_metastable_charges_between": [{"transition": "(+1/0)", "above_valence_band_eV": {"HSE06": 7.98, "r2SCAN": 7.18}, "below_conduction_band_in_HSE06_eV": 0.13}, {"transition": "(0/-1)", "above_valence_band_eV": {"HSE06": 7.82, "r2SCAN": 7.18}, "below_conduction_band_in_HSE06_eV": 0.29}], "parts_alone": {"Cl_O": {"stable_charges_in_HSE06": [1, -1], "charge_transition_levels": [{"transition": "(+1/-1)", "above_valence_band_eV": {"HSE06": 7.79, "PBE0": 8.17, "r2SCAN": 7.09, "r2SCAN_in_the_large_cell": 7.08}, "below_conduction_band_in_HSE06_eV": 0.32}], "levels_of_metastable_charges_between": [{"transition": "(0/-1)", "above_valence_band_eV": {"HSE06": 7.27, "PBE0": 7.66, "r2SCAN": 6.64, "r2SCAN_in_the_large_cell": 6.63}, "below_conduction_band_in_HSE06_eV": 0.84}]}, "Y_Al": {"stable_charges_in_HSE06": [1, 0], "charge_transition_levels": [{"transition": "(+1/0)", "above_valence_band_eV": {"HSE06": 0.41, "PBE0": 0.79, "r2SCAN": -0.07, "r2SCAN_in_the_large_cell": -0.07}, "below_conduction_band_in_HSE06_eV": 7.7}], "levels_at_or_just_beyond_an_edge_in_HSE06": [{"transition": "(0/-1)", "above_valence_band_eV": {"HSE06": 8.36, "PBE0": 8.76, "r2SCAN": 7.53, "r2SCAN_in_the_large_cell": 7.52}, "below_conduction_band_in_HSE06_eV": -0.26, "below_conduction_band_in_PBE0_eV": 0.1}]}}, "states": [{"method": "HSE06", "charge": 2, "stable_for_fermi_levels_eV": [0.0, 0.28], "net_spin_μB": 1, "structure": "One Y lies 0.58 Å from a 6-fold site of Al, with 9 O at 2.07 to 3.01 Å and 1 Cl at 2.55 Å. One Cl lies on a 4-fold site of O, with 3 Al at 2.15 to 2.25 Å, 1 Y at 2.55 Å and 6 O at 2.69 to 2.77 Å. Those two atoms are 2.55 Å apart. Its largest moments, in μB, are 0.67 on O and 0.18 on O.", "energy_eV": {"HSE06": -3826.169}, "of_which_Kumagai_Oba_correction_eV": 1.014, "nearest_atoms": ["Y -0.88 0.01 -0.92", "Cl 0.88 -0.01 0.92", "O 0.18 -1.74 -1.22", "O 0.40 1.62 -1.28", "O -2.93 0.18 -1.27", "Al 1.83 -1.64 1.95", "Al 1.88 1.62 -0.06", "Al -0.85 -0.07 2.35", "O -1.51 1.25 0.99", "O -1.47 -1.33 1.00", "O -4.74 1.41 -1.01"], "next_state_found": {"method": "HSE06", "higher_by_eV": {"HSE06": 0.16}, "net_spin_μB": 1, "structure": "One Cl lies on a 4-fold site of O, with 3 Al at 2.17 to 2.26 Å, 1 Y at 2.58 Å and 7 O at 2.61 to 2.80 Å. One Y lies 0.73 Å from a 6-fold site of Al, with 9 O at 2.02 to 3.00 Å and 1 Cl at 2.58 Å. Those two atoms are 2.58 Å apart. Of the host's other atoms, these have drawn apart: O–Al from 1.97 to 2.57 Å. Its largest moments, in μB, are 0.66 on O and 0.27 on O."}}, {"method": "HSE06", "charge": 1, "stable_for_fermi_levels_eV": [0.28, 7.9], "net_spin_μB": 0, "structure": "One Cl lies on a 4-fold site of O, with 3 Al at 2.14 to 2.25 Å, 1 Y at 2.54 Å and 6 O at 2.69 to 2.76 Å. One Y lies 0.58 Å from a 6-fold site of Al, with 9 O at 2.01 to 3.00 Å and 1 Cl at 2.54 Å. Those two atoms are 2.54 Å apart.", "energy_eV": {"HSE06": -3825.888}, "of_which_Kumagai_Oba_correction_eV": 0.376, "nearest_atoms": ["Cl -0.44 -0.73 0.94", "Y 0.44 0.73 -0.94", "O 1.47 2.43 -1.22", "O -1.61 0.77 -1.21", "O 1.24 -1.15 -1.28", "Al -2.32 -0.71 1.96", "Al 0.49 -2.41 -0.05", "Al 0.39 0.82 2.34", "O 1.85 0.73 0.99", "O -0.41 1.98 1.01"]}, {"method": "HSE06", "charge": 0, "stable_for_fermi_levels_eV": null, "net_spin_μB": 1, "structure": "One Cl lies on a 4-fold site of O, with 3 Al at 2.12 to 2.24 Å, 1 Y at 2.44 Å and 5 O at 2.68 to 2.75 Å. One Y lies 0.43 Å from a 6-fold site of Al, with 8 O at 2.10 to 3.06 Å and 1 Cl at 2.44 Å. Those two atoms are 2.44 Å apart. Its largest moments, in μB, are 0.49 on Y.", "energy_eV": {"HSE06": -3817.907}, "of_which_Kumagai_Oba_correction_eV": 0}, {"method": "HSE06", "charge": -1, "stable_for_fermi_levels_eV": [7.9, 8.11], "net_spin_μB": 0, "structure": "One Al lies between the sites, with 3 O at 1.80 to 1.84 Å. One Cl lies on a 4-fold site of O, with 3 Al at 2.16 to 2.29 Å, 1 Y at 2.51 Å and 6 O at 2.68 to 2.79 Å. One Y lies 0.48 Å from a 6-fold site of Al, with 7 O at 2.03 to 3.02 Å and 1 Cl at 2.51 Å. A 6-fold site of Al is empty, 1.11 Å from the Al, 3.21 Å from the Cl and 3.66 Å from the Y.", "energy_eV": {"HSE06": -3810.091}, "of_which_Kumagai_Oba_correction_eV": -0.049, "nearest_atoms": ["Al 1.24 -0.27 0.03", "Cl -1.76 -0.44 0.32", "Y -0.82 1.06 -1.47", "O 0.51 1.31 0.46", "O 3.03 -0.22 0.23", "O 0.59 -1.98 0.18", "O 0.12 2.80 -1.90", "O 2.08 -1.67 2.51", "O -0.20 -0.29 2.55", "O 2.13 1.00 2.58", "O -2.92 1.08 -1.90", "Al -3.68 -0.36 1.29", "O -0.45 -0.95 -2.18", "Al -1.01 -2.12 -0.89", "Al -0.92 1.15 1.73", "O -1.79 2.31 0.37", "Al 1.34 -0.33 3.60", "Al 1.33 -0.38 -2.53"], "next_state_found": {"method": "HSE06", "higher_by_eV": {"HSE06": 0.04}, "net_spin_μB": 0, "structure": "One Cl lies on a 4-fold site of O, with 3 Al at 2.13 to 2.26 Å, 1 Y at 2.51 Å and 5 O at 2.66 to 2.75 Å. One Y lies 0.43 Å from a 6-fold site of Al, with 6 O at 2.06 to 2.93 Å and 1 Cl at 2.51 Å. Those two atoms are 2.51 Å apart. Of the host's other atoms, these have drawn apart: Al–O from 1.97 to 2.62 Å and Al–O from 1.97 to 2.60 Å."}}, {"method": "HSE06", "charge": -2, "stable_for_fermi_levels_eV": null, "net_spin_μB": 1, "structure": "One Cl lies on a 4-fold site of O, with 3 Al at 2.13 to 2.26 Å, 1 Y at 2.50 Å and 4 O at 2.68 to 2.74 Å. One Y lies 0.42 Å from a 6-fold site of Al, with 6 O at 2.08 to 3.04 Å and 1 Cl at 2.50 Å. Those two atoms are 2.50 Å apart. Of the host's other atoms, these have drawn together: Al–Al from 3.50 to 2.85 Å. Of the host's other atoms, these have drawn apart: Al–O from 1.97 to 2.81 Å and Al–O from 1.97 to 2.78 Å. Its largest moments, in μB, are 0.38 on Y.", "energy_eV": {"HSE06": -3801.619}, "of_which_Kumagai_Oba_correction_eV": 0.12}], "search": {"charges_tried": [-3, -2, -1, 0, 1, 2, 3], "r2SCAN_relaxations_in_the_small_cell": 455, "r2SCAN_relaxations_in_the_main_cell": 34, "HSE06_relaxations": 18}, "host_crystal": {"lattice": "relaxed in r²SCAN", "primitive_cell_Å": ["-4.7587 0.0000 0.0000", "2.3794 -4.1212 0.0000", "-2.3794 1.3737 4.3315"], "atoms_Å": ["Al -4.7587 0.0000 1.9243", "Al 0.0000 -2.7474 2.4072", "Al -2.3794 -1.3737 0.2415", "Al -2.3794 -1.3737 4.0901", "O -3.3008 0.0000 3.2487", "O -1.4579 -2.7474 1.0829", "O -3.1083 -2.8586 3.2487", "O -1.6504 0.1112 1.0829", "O -0.7289 -1.2626 3.2487", "O -4.0298 -1.4849 1.0829"], "static_permittivity_in_r2SCAN_xx_yy_zz": [9.3, 9.3, 11.3], "supercells": {"small": {"atoms": 80, "nearest_image_Å": 9.5}, "main": {"atoms": 190, "nearest_image_Å": 12.7, "matrix": [[-2, -3, -1], [0, 2, -1], [3, 0, -1]], "k_point": [0.23, -0.23, -0.25]}, "large": {"atoms": 380, "nearest_image_Å": 16.1}}}, "notes_on_the_results": {"notes_with_values_in_HSE06_unless_they_name_another_method": ["Cl_O–Y_Al(-1) has more of the host's atoms off their sites than at +1, so its further carriers may be held by the rearranged host as much as by the defect.", "Cl_O–Y_Al(-3) has a state in which atoms of the host have left their sites to take the further electrons, which isn't counted. It would lie under the more positive charges for a Fermi level above 7.75 eV.", "Cl_O–Y_Al(-2) has a state in which atoms of the host have left their sites to take the further electrons, which isn't counted. It would lie under the more positive charges for a Fermi level above 7.89 eV.", "Cl_O(-1) has more of the host's atoms off their sites than at +1, so its further carriers may be held by the rearranged host as much as by the defect."]}, "run_times": ["search of many r²SCAN relaxations, four at a time, in the small cell, 10 runs (80 atoms): 487 to 1,601 s each on 16 vCPUs (AMD EPYC).", "r²SCAN relaxation, in the main cell, 41 runs: 32 to 332 s each on 8 vCPUs (AMD EPYC, Intel Xeon).", "HSE06 band edges, in the primitive cell (10 atoms): 9 s on 32 vCPUs (AMD EPYC).", "r²SCAN band edges, in the primitive cell, 2 runs (10 atoms): 8 to 29 s each on 32 vCPUs (AMD EPYC).", "HSE06 relaxation, in the main cell, 19 runs: 5 to 21 s each on one H100.", "r²SCAN relaxation, in the large cell: 32 s on 32 vCPUs (AMD EPYC).", "r²SCAN relaxation, in the large cell, 3 runs: 6 to 11 s each on one H100.", "PBE0 relaxation, in the main cell, 4 runs: 5 to 8 s each on one H100.", "PBE0 band edges, in the primitive cell (10 atoms): 10 s on 32 vCPUs (AMD EPYC)."]}